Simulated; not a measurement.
{"formula": "Ca2MgO3", "space_group": "P-3m1", "property": "point defect", "of": {"defect": "O vacancy", "site": ["O", "2d", "1/3", "2/3", 0.8536]}, "method": {"name": "HSE06 supercell at one k-point, with the atoms held where r²SCAN left them after a search in PBEsol, and corrected for its size", "program": "VASP 6.6.1, with our DFT code for the band gap and the permittivities, and pydefect 0.10.1 for the correction", "known_error": "Seven anion vacancies' levels were 0.5 eV from measured ones on average."}, "notes": ["The remaining notes are on the crystal's structure and ground state.", "The gap in r²SCAN is typically 20 to 30% too narrow, by our tests."], "caution": "Some of these results are doubtful; see the notes after them.", "structure": {"cell": {"a": 3.257, "c": 7.999}, "sites": [["Ca", "2d", "1/3", "2/3", 0.323], ["Mg", "1a", 0, 0, 0], ["O", "1b", 0, 0, 0.5], ["O", "2d", "1/3", "2/3", 0.8536]], "relaxed_in": "r²SCAN", "starting_structure": "a calculated one from the Open Quantum Materials Database"}, "values": {"host_band_gap_eV": 5.73, "stable_charges": [2, 1, 0], "further_charges_may_be_stable": true, "transition_levels": [{"charges": "+2/+1", "above_valence_band_eV": 2.51, "below_conduction_band_eV": 3.22}, {"charges": "+1/0", "above_valence_band_eV": 3.85, "below_conduction_band_eV": 1.88}]}, "ground_state": {"method": "r²SCAN", "program": "our DFT code", "energy_above_hull_meV_per_atom": 80, "magnetic_order": "none"}, "notes_on_the_results": {"notes": ["Charges from +2 to 0 were calculated, in a supercell of 54 atoms whose images lie 9.8 Å apart. There, at one mean-value k-point, away from Γ, VASP relaxed seven defect structures with PBEsol, and then, with r²SCAN, the best at each charge that the defect held. A relaxation stops, often at its first step in the second functional, once it is predicted to gain under 4 meV more in the first or 8 meV in the second, and that gain is counted. One that runs out of steps may have up to 50 meV left. The size correction (after Kumagai and Oba) uses a static permittivity of 13.2 to 13.9 by axis. Of two sites it is on the one that is lowest at a charge of +2, by 0.56 eV in PBEsol. Its other charges were started only there, and on another site its levels may differ.", "VASP then ran HSE06 on three of the defect's structures and on the perfect cell, with the atoms held. Those are the states that were stable in r²SCAN or might become so, and the hybrid hasn't tested any other charge. The valence-band top is the perfect cell's highest level, moved by r²SCAN's step from its k-point to the true top, and the gap of 5.7 eV is HSE06's by our DFT code.", "As the Fermi level rises through the gap, the defect's charge goes from +2 to +1, then 0. (+2/+1) lies 2.51 eV above the valence-band top and 3.22 eV below the conduction-band bottom. (+1/0) lies 3.85 eV above the valence-band top and 1.88 eV below the conduction-band bottom. No negative state was found to be stable in the gap.", "Counting from the valence-band top, the study from r²SCAN's energies, in the same gap, has (+2/+1) at 2.52 eV; (+1/0) at 3.96 eV.", "At a charge of +2, its 3 nearest Mg (at first 2.22 Å away) move about 0.25 Å outwards, and its 3 nearest Ca (at first 2.35 Å away) move about 0.15 Å outwards. At a charge of +1, with one unpaired electron and 60% of the atoms' spin on three Ca and three O, its 3 nearest Mg (at first 2.22 Å away) move about 0.15 Å outwards, and its 3 nearest Ca (at first 2.35 Å away) move about 0.1 Å outwards. At a charge of 0, its 3 nearest Mg (at first 2.22 Å away) move about 0.05 Å outwards, and its 3 nearest Ca (at first 2.35 Å away) move about 0.05 Å outwards.", "No run was made at a negative charge, since the search stops where PBEsol shows no level of the defect's own for more electrons, so such a state isn't ruled out.", "HSE06 often makes so wide a gap too narrow, by a few tenths of an eV or, in the widest, by over 2 eV, so levels may lie further from one edge or both than is given, and one just inside the true gap may be missed."]}, "run_times": {"this_property": ["Our DFT code, r²SCAN single point (6 atoms, 144 k-points): 2 s on 4 vCPUs (Intel Xeon 6975P-C).", "Our DFT code, HSE06 single point with band energies (6 atoms, 72 k-points, bands at 1 k-point): 7 s on 16 vCPUs (AMD EPYC).", "Our DFT code, r²SCAN single point with band energies (6 atoms, 243 k-points, bands at 4 k-points): 4 s on 4 vCPUs (Intel Xeon 6975P-C).", "Our DFT code, r²SCAN DFPT Γ-point phonons, permittivity and Born charges with their ground state (6 atoms, 144 k-points, further k-points of its own for the field's response): 19 s on 4 vCPUs (AMD EPYC).", "pydefect, finite-size charge corrections, 9 runs: 2 to 4 s each on 4 vCPUs, summing to 24 s.", "Its runs, timed or not, include those on the perfect crystal, and the semilocal search for the defect's structures."]}}